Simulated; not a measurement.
{"material": "amorphous In₆₂Zn₂₄Al₁₄ oxide", "family": "amorphous oxide semiconductors", "design": {"base": "In", "second": "Al", "second_percent": 14, "third": "Zn", "third_percent": 24, "fourth": null, "fourth_percent": 0}, "nominal_atomic_percent": {"Al": 5.88, "In": 26.05, "O": 57.98, "Zn": 10.08}, "method": "One cell of this glass, which learned potentials quenched from the melt and DFT then relaxed. One cell's values scatter about the glass's. Springs kept the hot anions from pairing. So fast a quench leaves more disorder than a real glass has, and the composition may really crystallise or unmix. VASP then calculated the cells in r²SCAN+rVV10 at one k-point, without spin. A cell counts as relaxed if no force is over 0.15 eV/Å. A learned potential proposes how the ions follow a strain or a field, and directions in which it slides are pinned. That can leave one cell's modulus a fifth too high. The moduli are Voigt's averages, an upper bound. Neighbours are counted within 1.32 times the cation's usual distance to its three nearest anions, and their means are over the cations. The mean bond length averages each kind of bond's median. The formation energy is from the elements' crystals and molecules, whose runs had their own cutoff and k-meshes, with no correction. The electrons' responses are plain r²SCAN's. ε∞ is from our DFT code, by perturbation theory on a 3×3×3 mesh, with the cells as VASP had relaxed them. The ions' part of κ is VASP's, with Born charges from a finite field at one k-point. The spectrum is VASP's, of independent electrons on a 3×3×3 mesh, with the empty bands raised by HSE06's shift. Tauc's line is fitted where α is 30,000 to 200,000 per cm, and no gap is given where it ends well below the cells' lowest transitions. The index is at 633 nm, from our DFT code's ε∞, with that spectrum's dispersion.", "check_against_measurements": {"summary": "Against measurements on dense films and bulk glasses of oxides and oxynitrides, this method's mean error, and its root-mean-square error in a change, were: density 1% low and 5% (45 cases); Young's modulus 18% low and 21% (29 cases); index 1% high and 3% (34 cases); dielectric constant κ 3% low and 37% (76 cases); Tauc gap 13% low and 23% (31 cases, and 1 with no value). Over amorphous materials of all sorts, they were 1% high and 2% for 50 bond lengths, and 1% high and 13% for 53 coordination numbers. No formation energy or thermal conductivity was compared. Those cases had ε∞ from VASP's finite field at one k-point, so the index and κ with our DFT code's ε∞ haven't been compared with measurements.", "properties": {"density": {"bar": "met", "least_change_taken_as_resolved": "12%"}, "Young's modulus": {"bar": "missed, with an error in a change of 21% (23% among films), against a bar of 11% and 64% for predicting no change", "least_change_taken_as_resolved": "26%"}, "refractive index": {"bar": "missed, with an error in a change of 4.1% among films, against a bar of 3.5% and 19% for predicting no change", "least_change_taken_as_resolved": "7%"}, "dielectric constant κ": {"bar": "missed, with an error in a change of 37% (45% among films), against a bar of 15% and 90% for predicting no change", "least_change_taken_as_resolved": "57%"}, "mean bond length": {"bar": "missed, with an error in a change of 2.7% among films, against a bar of 2% and 22% for predicting no change", "least_change_taken_as_resolved": "4%"}, "mean coordination number": {"bar": "missed, with an error in a change of 13% (15% among films), against a bar of 10% and 69% for predicting no change", "least_change_taken_as_resolved": "17%"}}}, "atoms_in_the_cell": {"Al": 6, "In": 26, "O": 58, "Zn": 10}, "density_g_per_cm3": 6.189, "youngs_modulus_gpa": 106.921, "mean_coordination": 5.238, "mean_bond_length_angstrom": 2.087, "formation_energy_ev_per_atom": -1.926, "static_dielectric_constant": 14.119, "refractive_index": 2.124, "bulk_modulus_gpa": 118.249, "shear_modulus_gpa": 39.621, "electronic_dielectric_constant": 4.24, "hse06_gap_between_levels_at_gamma_ev": 2.116, "failures": [], "structure_from_the_learned_potential": {"cubic_cell_side_angstrom": 10.847, "positions_angstrom": {"Al": [[2.603, 6.308, 1.604], [5.859, 9.094, 9.663], [0.528, 8.732, 2.651], [5.598, 10.62, 2.968], [2.874, 8.366, 6.875], [5.182, 10.543, 5.919]], "In": [[1.192, 2.759, 6.296], [5.755, 1.047, 10.377], [0.081, 7.602, 6.482], [5.886, 6.178, 0.718], [3.005, 0.321, 8.7], [8.622, 6.705, 3.77], [3.294, 5.339, 6.37], [0.032, 10.613, 7.169], [0.887, 5.783, 4.031], [0.124, 3.712, 1.152], [8.537, 9.501, 8.777], [0.098, 0.09, 0.309], [9.088, 2.367, 9.171], [9.224, 3.501, 3.65], [8.108, 1.008, 2.248], [3.822, 7.903, 3.902], [6.037, 7.381, 6.641], [5.167, 2.462, 5.944], [6.192, 4.285, 8.628], [8.416, 9.479, 4.91], [0.711, 4.918, 9.24], [8.275, 1.427, 6.027], [8.805, 6.172, 9.166], [1.061, 8.268, 9.891], [5.707, 5.128, 3.7], [8.636, 4.61, 6.4]], "O": [[9.335, 10.453, 1.454], [6.947, 10.584, 6.016], [4.655, 5.092, 9.884], [1.97, 4.29, 5.023], [8.683, 7.913, 10.213], [4.651, 3.443, 4.215], [3.186, 1.939, 2.171], [7.743, 7.11, 1.823], [2.594, 8.929, 8.573], [6.636, 8.656, 8.163], [5.966, 4.265, 1.799], [1.959, 1.481, 4.752], [1.301, 1.292, 7.766], [0.215, 2.607, 2.949], [7.304, 5.237, 10.275], [9.377, 8.94, 6.884], [4.999, 0.63, 4.401], [1.792, 3.692, 10.577], [9.861, 0.204, 5.206], [0.138, 8.269, 0.993], [1.882, 7.482, 2.923], [1.827, 4.87, 2.27], [9.925, 3.037, 5.727], [4.281, 9.005, 5.851], [7.074, 2.586, 9.835], [7.69, 4.882, 4.425], [7.117, 3.016, 6.858], [1.13, 10.369, 2.712], [2.116, 6.991, 5.729], [7.337, 5.843, 7.546], [4.177, 9.61, 2.798], [10.062, 8.316, 3.795], [5.213, 7.81, 10.584], [4.045, 6.999, 7.565], [2.313, 6.73, 10.744], [4.006, 2.07, 9.783], [4.801, 6.373, 5.059], [7.813, 1.972, 4.051], [10.185, 5.301, 10.803], [9.583, 4.248, 8.347], [10.424, 2.057, 10.638], [0.097, 6.843, 8.51], [8.747, 2.944, 1.647], [4.439, 0.824, 7.031], [10.068, 6.009, 5.492], [10.024, 5.386, 2.794], [1.364, 9.27, 6.305], [2.048, 0.201, 10.646], [8.984, 0.73, 7.942], [7.227, 9.951, 3.011], [7.283, 7.74, 4.998], [4.295, 6.446, 2.264], [5.949, 1.064, 1.692], [4.584, 3.965, 7.282], [1.968, 4.262, 7.753], [7.154, 10.122, 10.434], [10.623, 9.863, 9.29], [4.726, 10.366, 9.529]], "Zn": [[7.972, 9.017, 1.137], [4.962, 2.636, 2.428], [3.363, 3.787, 9.191], [0.292, 0.829, 3.899], [3.854, 6.896, 9.496], [9.61, 6.841, 0.988], [2.599, 1.968, 0.344], [2.898, 0.295, 3.316], [2.239, 3.095, 3.441], [7.47, 3.769, 0.622]]}}, "structure_relaxed_by_dft": {"cubic_cell_side_angstrom": 10.826, "positions_angstrom": {"Al": [[2.599, 6.302, 1.588], [5.844, 9.07, 9.647], [0.527, 8.72, 2.65], [5.58, 10.586, 2.96], [2.87, 8.363, 6.857], [5.167, 10.528, 5.914]], "In": [[1.184, 2.76, 6.282], [5.748, 1.045, 10.348], [0.083, 7.591, 6.455], [5.876, 6.157, 0.714], [2.996, 0.323, 8.68], [8.599, 6.683, 3.76], [3.284, 5.33, 6.356], [0.035, 10.598, 7.149], [0.888, 5.778, 4.014], [0.14, 3.71, 1.159], [8.523, 9.489, 8.764], [0.113, 0.085, 0.335], [9.097, 2.359, 9.168], [9.201, 3.493, 3.643], [8.082, 1.001, 2.241], [3.795, 7.873, 3.908], [6.021, 7.363, 6.626], [5.139, 2.459, 5.911], [6.18, 4.262, 8.611], [8.399, 9.46, 4.901], [0.717, 4.925, 9.223], [8.251, 1.429, 6.02], [8.784, 6.166, 9.146], [1.047, 8.262, 9.872], [5.696, 5.118, 3.687], [8.617, 4.603, 6.393]], "O": [[9.308, 10.429, 1.446], [6.93, 10.556, 6.026], [4.65, 5.089, 9.865], [1.955, 4.291, 5.017], [8.685, 7.903, 10.201], [4.608, 3.449, 4.192], [3.178, 1.927, 2.166], [7.709, 7.077, 1.826], [2.572, 8.912, 8.549], [6.635, 8.605, 8.162], [5.965, 4.25, 1.795], [1.973, 1.473, 4.765], [1.3, 1.301, 7.755], [0.227, 2.618, 2.965], [7.297, 5.223, 10.249], [9.357, 8.92, 6.869], [4.997, 0.634, 4.391], [1.793, 3.687, 10.553], [9.836, 0.207, 5.19], [0.14, 8.253, 0.996], [1.872, 7.47, 2.904], [1.838, 4.859, 2.261], [9.899, 3.029, 5.718], [4.282, 8.987, 5.843], [7.071, 2.576, 9.805], [7.671, 4.867, 4.422], [7.088, 3.016, 6.832], [1.117, 10.361, 2.702], [2.124, 6.994, 5.684], [7.318, 5.831, 7.53], [4.15, 9.58, 2.815], [10.047, 8.294, 3.803], [5.191, 7.798, 10.58], [4.024, 6.989, 7.546], [2.288, 6.713, 10.709], [4.009, 2.068, 9.761], [4.798, 6.354, 5.052], [7.782, 1.967, 4.042], [10.166, 5.286, 10.783], [9.574, 4.238, 8.33], [10.432, 2.048, 10.637], [0.098, 6.839, 8.482], [8.744, 2.932, 1.648], [4.395, 0.832, 7.005], [10.05, 5.988, 5.479], [10.007, 5.382, 2.778], [1.369, 9.265, 6.275], [2.061, 0.17, 10.627], [8.97, 0.735, 7.925], [7.208, 9.913, 3.013], [7.27, 7.717, 4.989], [4.287, 6.435, 2.256], [5.931, 1.043, 1.683], [4.575, 3.958, 7.257], [1.959, 4.261, 7.73], [7.138, 10.103, 10.414], [10.603, 9.862, 9.272], [4.718, 10.342, 9.484]], "Zn": [[7.956, 8.986, 1.133], [4.955, 2.629, 2.409], [3.359, 3.782, 9.169], [0.289, 0.847, 3.895], [3.833, 6.892, 9.473], [9.592, 6.817, 1.001], [2.593, 1.961, 0.341], [2.886, 0.29, 3.327], [2.271, 3.102, 3.445], [7.472, 3.753, 0.616]]}}, "run_times": ["r²SCAN response to a field in our DFT code, 4 runs (100 atoms): 26 to 29 s each on one H100."]}